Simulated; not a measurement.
{"property": "core-level binding energies and their shifts (XPS)", "surface": "β-Si₃N₄(0001) with 6.0 F and 6.0 NH per nm²", "species": "AlMe3 (trimethylaluminium), adsorbed whole. Its Al is bonded to 1 F of the surface.", "structure_from": "r²SCAN+rVV10 in our DFT code relaxed it, after a search with a learned potential. It's the lowest structure found in which the adsorbate stays whole, but the search also met a lower product of a reaction. In that functional it lies at -0.73 eV from the clean slab and the free adsorbate.", "series": ["Core levels after adsorption of the methylaluminium chlorides on β-Si₃N₄(0001) with 6.0 F and 6.0 NH per nm², changing the number of Cl", "Core levels after adsorption of compounds of Al on β-Si₃N₄(0001) with 6.0 F and 6.0 NH per nm², changing the ligands", "Core levels after adsorption of the compounds MMe3 on β-Si₃N₄(0001) with 6.0 F and 6.0 NH per nm², changing the central atom M", "Core levels after adsorption of AlMe3 on β-Si₃N₄(0001), changing how the surface is ended"], "slab": "The slab was cut from the bulk crystal, with five atomic planes. Its lowest layers are held at the bulk's places, and their cut bonds are capped with H. Its top was annealed with the learned potential PET-MAD-S 1.6, and r²SCAN+rVV10 then chose among several forms. Here its cell has 45 Si, 60 N, 36 H, 9 F, Al and 3 C in all, on 1.50 nm², which makes 0.67 of the added species per nm². The crystal's own narrow channels run straight through the slab, to its held back. Its lowest empty level lies at its back.", "definition": "A binding energy is the energy that takes one electron out of that atom's core shell, with the other electrons relaxed and the nuclei held, as in the main line of an X-ray photoelectron spectrum (XPS). It counts from the clean face's vacuum level, with the substrate's own lines held where they are on the clean face, as spectra are aligned in practice. A measured spectrum counts from the sample's Fermi level, and so lies several eV lower, so it's the distances between the lines here, the substrate's included, that compare with one. A shift is this line less the other, so that a positive one is a higher binding energy. Its initial-state part is the change in the depth of the shell's Kohn–Sham level without a hole, and its final-state part is the rest, which is negative where the hole is better screened. Satellites, multiplets and vibrations are left out.", "method": "Plane-wave PAW DFT in VASP 6.6.1, in r²SCAN, HSE06 and PBEsol, all on that one structure, with a cutoff of 450 eV, real-space projectors, Gaussian smearing of 0.05 eV, the Γ point, and the Coulomb kernel cut off across the vacuum. The PAW files are Si_GW, N_GW, H, F, Al_GW and C. Each energy is the difference of two self-consistent total energies, with and without the hole (ΔSCF). The hole is spherical and has no spin, and the rest of the core is frozen. The runs have no spin. The electron leaves the slab. Our own classical correction turns the thin slab, with a hole in every cell, into a thick solid with one hole. It treats the hole as a charge in a layered dielectric (after Komsa and Pasquarello, Phys. Rev. Lett. 110, 095505, 2013), whose permittivity is the slab's own answer to a field in r²SCAN. With a hole the bands' fillings are held, with few or no empty bands, so VASP's warnings of too few bands and of their order are expected. The energy is minimised until a step gains under 3 meV, or for at most 16 steps (twice, if those still gain over 30), in PBEsol from the ground state's orbitals, and then in each other functional from the last one's. That aims at the state which grows out of the ground state, though where the hole pulls an empty level down, electrons can drift into it. Charges are Bader's, from critic2, and count the hole's own. They're only a rough guide to a shift, since a hole makes its atom's basin swell, and the border between two atoms of one element moves easily. So a species' gain of Bader electrons overstates what the hole draws from the slab, most of all where its atom is bonded to the surface. A bond here is a distance within about 0.4 Å of the sum of two covalent radii.", "scale": "The calculation gives only differences, so each functional is made to match one measured line of each element, which no shift depends on: Al 2p3/2 at 72.7 eV from the Fermi level in aluminium (as given by Preobrajenski et al., 2021), with HSE06 made to match r²SCAN on AlCl3 gas instead; C 1s at 290.84 eV in CH4 gas (as given by Wang and Chong, 2025); F 1s at 694.31 eV in HF gas (as given by Beach, 1985); N 1s at 405.52 eV in NH3 gas (as given by Jana and Herbert, 2023); Si 2p3/2 at 107.1 eV in SiH4 gas (our estimate from the 107.3 eV that Ozaki et al., 2016 give for Si 2p, which we take for the doublet's centre). ", "known_errors": "Our lab check was on OH, water and small molecules on oxides, half of them on TiO₂. r²SCAN missed 14 measured shifts between two lines of one element in one sample by 0.30 eV on average, or 11% of their mean size (HSE06 by 0.31 eV and PBEsol by 0.29 eV), and by 1.1 at most, and had the right sign in 14 of the 14 of 0.2 eV or more. It missed 4 distances between lines of unlike elements by 0.34 eV on average, or 0.16% (HSE06 by 0.26 eV and PBEsol by 0.53 eV), and by 0.5 at most. That met our own marks. It had no case like this one, with such a species on this sort of substrate, so these values' errors may be larger. The scale of Al is set in a metallic crystal, and carries over to other materials less well. On such scales r²SCAN's binding energies of gases were off from measurements by -0.1 to +0.1 eV for Sn, -1.2 to -0.3 eV for Ti, -1.1 to -0.3 eV for Cr, +0.3 to +0.4 eV for Fe and +0.2 to +0.9 eV for Co (at most 0.3%), and no other element was tested. A distance between such a line and another element's has that error too, and shifts between like compounds should be surer. On the molecules by which we chose the PAW files, r²SCAN's shifts differed on average from those of all-electron PySCF, whose whole core relaxes, by 0.15 eV for Al (6%; 6 molecules; 0.09 eV in the final-state part alone), 0.05 eV for C (1%; 10 molecules; 0.03 eV in the final-state part alone), 0.03 eV for F (3%; 8 molecules; 0.01 eV in the final-state part alone), 0.04 eV for N (1%; 8 molecules; 0.02 eV in the final-state part alone) and 0.18 eV for Si (7%; 6 molecules; 0.11 eV in the final-state part alone). In tests on a few insulators and semiconductors, a line moved by 0.03 eV on average and 0.16 at most with the holes twice as far apart, at the same coverage (21 holes, in PBEsol); by 0.03 eV on average and 0.10 at most with a thicker slab (9 holes, in PBEsol); by 0.01 eV on average and 0.08 at most with a finer k-mesh (15 holes, in PBEsol); by 0.03 eV on average and 0.13 at most with a cutoff of 600 eV and exact projectors (9 holes, in r²SCAN). Between our thin slabs of one compound, the distance of the substrate's own lines from each other varies by up to about 0.4 eV (0.7 in SrTiO₃). No shift of a surface species from a free molecule was checked against measurements, and such a one also has the error of the face's vacuum level. The lines are for this coverage, and include the field of the species in the other cells. In three PBEsol tests outside metals, a quarter of the coverage moved a line by 0.14 to 0.37 eV, or 14 to 27% of the species' change to the vacuum level. A line also depends on its structure: bonds 0.02 Å shorter moved one molecule's Hf 4f by 0.22 eV.", "substrate": {"about": "Its own lines are of a hole on one atom near the clean slab's middle, which is only 4 Å under its outermost atoms, moved by their initial-state shifts to the mean of that element's atoms there.", "binding_energy_eV": {"Si 2p3/2": {"r²SCAN": 106.79, "HSE06": 106.86, "PBEsol": 106.63}, "N 1s": {"r²SCAN": 402.71, "HSE06": 402.8, "PBEsol": 402.81}}, "standard_deviation_of_those_atoms'_levels_in_r²SCAN_eV": {"Si": 0.01, "N": 0.11}, "electronic_permittivity_in_the_slab's_middle_in_r²SCAN": 4.0, "change_of_the_vacuum_level_from_the_clean_face's_in_r²SCAN_eV": 0.34}, "lines": [{"line": "Al 2p3/2", "atom": "Al1", "which_is": "Al in AlMe3, bonded to 3 C, and to F of the surface", "atoms_like_it_with_itself": 1, "bond_lengths_ang": {"C": [1.96, 1.96, 1.96], "surface F": [2.06]}, "height_over_the_clean_face's_outermost_heavy_atom_ang": 2.0, "binding_energy_eV": {"r²SCAN": 77.92, "HSE06": 77.86, "PBEsol": 77.83}, "shifts": [{"from": "free AlMe3's Al bonded to 3 C", "eV": {"r²SCAN": -1.42, "HSE06": -1.44, "PBEsol": -1.48}, "initial-state_part_in_r²SCAN_eV": -0.49, "final-state_part_in_r²SCAN_eV": -0.93}], "in_r²SCAN": {"bader_charge_without_and_with_the_hole_e": [2.3, 2.39], "species'_gain_of_bader_electrons_with_the_hole": 0.08, "correction_for_the_hole's_images_already_included_eV": 2.44}}, {"line": "C 1s", "atom": "C2", "which_is": "C in AlMe3, bonded to 3 H and Al", "atoms_like_it_with_itself": 3, "bond_lengths_ang": {"H": [1.09, 1.1, 1.1], "Al": [1.96]}, "height_over_the_clean_face's_outermost_heavy_atom_ang": 2.2, "binding_energy_eV": {"r²SCAN": 288.15, "HSE06": 288.17, "PBEsol": 288.22}, "shifts": [{"from": "free AlMe3's C bonded to 3 H and Al", "eV": {"r²SCAN": -1.31, "HSE06": -1.31, "PBEsol": -1.32}, "initial-state_part_in_r²SCAN_eV": -0.44, "final-state_part_in_r²SCAN_eV": -0.87}], "in_r²SCAN": {"bader_charge_without_and_with_the_hole_e": [-0.74, -1.35], "species'_gain_of_bader_electrons_with_the_hole": 0.05, "correction_for_the_hole's_images_already_included_eV": 2.45}}, {"line": "F 1s", "atom": "F3", "which_is": "surface F bonded to Si, and to Al of the species", "atoms_like_it_with_itself": 1, "bond_lengths_ang": {"Si": [1.63], "species Al": [2.06]}, "height_over_the_clean_face's_outermost_heavy_atom_ang": 0.0, "binding_energy_eV": {"r²SCAN": 692.64, "HSE06": 692.55, "PBEsol": 692.48}, "in_r²SCAN": {"bader_charge_without_and_with_the_hole_e": [-0.91, -0.1], "correction_for_the_hole's_images_already_included_eV": 2.15}}], "agreement_of_the_functionals": {"shifts_whose_sign_they_agree_on": 2, "shifts_whose_sign_they_disagree_on": 0, "their_mean_span": "0.04 eV, or 3% of the shifts' mean size"}, "clean_face's_top_atoms'_binding_energies_in_r²SCAN_eV": ["F bonded to Si, 0.0 Å deep: 691.83"], "structure": {"about": "In Å, with z along the outward normal. The atoms with lines are numbered, and the rest of the species and the slab's nearest atoms follow.", "cell_ang": [[13.158, 0.0, 0.0], [-6.579, 11.395, 0.0], [0.0, 0.0, 22.0]], "atoms": ["Al1 0.00 0.00 0.00", "C2 1.67 1.02 0.18", "F3 0.00 -0.10 -2.06", "H 1.89 1.20 1.24", "H 1.64 2.02 -0.27", "H 2.54 0.50 -0.22", "C 0.02 -1.95 0.27", "H -0.85 -2.44 -0.18", "H 0.00 -2.21 1.33", "H 0.93 -2.41 -0.14", "C -1.68 1.00 0.23", "H -2.56 0.48 -0.16", "H -1.87 1.16 1.30", "H -1.66 2.00 -0.21", "Si -0.49 -0.99 -3.33", "H -1.87 1.85 -2.44", "H 1.66 1.46 -2.46", "H 0.27 -3.02 -2.45", "F -4.19 0.10 -2.04", "F 4.30 0.18 -2.04", "F -2.32 -3.61 -2.02", "N -2.17 -1.21 -3.13", "N 0.02 -0.17 -4.75", "F 2.41 3.92 -2.03", "F 2.41 -3.68 -2.03", "N 0.26 -2.50 -3.33", "N 2.09 1.15 -3.33", "F -2.31 3.99 -2.02", "N -2.25 1.53 -3.33", "Si 1.07 1.21 -4.70", "Si -3.22 0.15 -3.29", "Si 3.78 1.01 -3.30"]}, "run_times": ["the ground state of a slab in VASP, in PBEsol and then r²SCAN and then HSE06, with its answer to a field (154 atoms): 2,497 s on 16 vCPUs (AMD EPYC).", "a core hole of a slab in VASP, in PBEsol and then r²SCAN and then HSE06, 3 runs (154 atoms): 756 to 1,389 s each on 16 vCPUs (AMD EPYC, Intel Xeon)."]}